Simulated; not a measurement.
{"material": "amorphous SiO₂/largely crystalline HfO₂ with an oxide layer of 50% Pr and 50% W", "family": "dipole layers between amorphous silica and largely crystalline hafnia", "design": {"dopant": "Pr", "codopant": "W", "share": 50}, "added_cations_1e14_per_cm2": {"Pr": 3.63, "W": 3.63}, "method": "Learned potentials made this structure. NEP89 quenched the two films, and PET-MAD relaxed them, and then, with every mass set to 25 u, melted the middle of the stack at 5000 K, held it at 3200 K for 4.5 ps, cooled it to 1400 K in 9 ps and then to 100 K, and relaxed it. r²SCAN in our DFT code at 500 eV (PAW, Γ point, dipole correction) then relaxed it for up to 12 steps, towards 0.12 eV/Å. Atoms tagged 0 stayed where the potentials put them, and those tagged 2 moved as one body. The undoped stacks' and crystalline oxides' values were calculated beforehand in our DFT code, with the same PAW files. A threshold shift is the vacuum step of a blank, which is the same stack with a layer of HfO₂, less this stack's. The learned potential is poor for open 4f shells, so it melted La in place of Pr, and only the DFT relaxation tells the two apart. There Pr is trivalent, with its 4f electrons held in the core, so their levels are left out of the gap.", "check_against_measurements": "This method missed its check: for six elements, differences between mean shifts were 0.32 V off, where 0.25 was allowed and predicting no change gives 0.44. That supports a large change's direction, and not its size. The other quantities are unchecked. No measured shift was compared for Pr. No measured shift was compared for W.", "limits": "There is no silicon channel, gate metal or fixed charge, and the layer was put at the interface by hand. The potentials have no explicit long-range electrostatics. PET-MAD's energies favour large dipoles more than r²SCAN's do, so it probably exaggerates differences between layers. The slab's free faces can set its gap. The melt's height is fixed by an assumed volume for each oxide, which the added thickness mostly repeats.", "note": "This is one small glass. Its step scatters from glass to glass by 0.6 to 1.2 V, depending on the layer, so only the mean of many is a prediction. A state's shares are as our DFT code divides it among the atoms, and another division would give other shares.", "caution": "Some of these results are doubtful; see the notes after them.", "zero_of_the_shifts": "The blank only adds HfO₂ to HfO₂, which should shift nothing, yet its vacuum step lies 0.26 ± 0.05 V from that of the stack with no layer, for an unknown cause. So the zero of these shifts is unsure by about that much, and those from the blank were mostly more negative than the measured ones.", "threshold_shift_of_all_cells_V": {"mean": -0.408, "standard_error": 0.081, "cells": 127, "mean_from_the_stack_with_no_layer": -0.145}, "r2SCAN": {"vacuum_step_hafnia_less_silica_eV": -0.354, "slab_gap_eV": 3.244, "highest_filled_state_shares": {"O": 0.95, "Si": 0.0, "Hf": 0.05, "W": 0.0, "Pr": 0.0}, "lowest_empty_state_shares": {"O": 0.39, "Si": 0.0, "Hf": 0.06, "W": 0.54, "Pr": 0.01}, "threshold_shift_V": -1.323, "largest_force_left_eV_per_angstrom": 0.055, "dopants": {"Pr": {"effective_coordination_number": 5.25, "oxygen_bond_angstrom": 2.415, "share_of_its_oxygens_on_Si": 0.19, "share_of_its_oxygens_on_Hf": 0.44}, "W": {"effective_coordination_number": 4.15, "oxygen_bond_angstrom": 1.81, "share_of_its_oxygens_on_Si": 0.0, "share_of_its_oxygens_on_Hf": 0.68}}, "Si_O_Si_bridges": 46, "oxygens_on_one_Si": 4, "O_O_bonds": 0}, "structure_from_the_learned_potentials": {"cell_angstrom": [10.5, 10.5, 30.0], "elements": "O O O O Si O O Si Si Si O O Si O O O O Si Si O O O O O Si Si O Si O O O O O Si Si Si O Si Si Si Si O O O O O O Si O O O O O O O O O O Si Si Si O O Si O O Si O O O Si O O O Hf O O Hf O O O Hf O O Hf O Hf Hf O O O O Hf Hf Hf O O O Hf Hf O O O O O O O Hf Hf Hf Hf O O Hf Hf O O O O Hf O O Hf Hf O Hf O Hf O O O Hf O O O O O O Hf O O O O O W O O W W O O O O Pr Pr O O O O Pr Pr O O O O O O O W O", "tags": "01001011111001110110111010011010100000000111001001101010000100000110111021211212122221222112111221122222221111111222111112112112121212122222121111111111111111111111111111", "positions_angstrom": [[6.782, 2.084, 7.416], [7.816, 8.618, 10.494], [2.41, 1.189, 8.213], [6.141, 0.869, 5.176], [0.949, 6.117, 12.287], [6.708, 7.78, 6.444], [5.944, 7.493, 11.928], [0.07, 0.858, 11.388], [10.477, 5.374, 9.737], [6.977, 8.772, 11.88], [3.149, 3.639, 12.634], [4.824, 8.987, 5.297], [7.979, 6.825, 6.863], [5.18, 2.169, 11.935], [4.657, 6.193, 9.792], [1.286, 5.784, 10.708], [10.348, 5.186, 8.098], [2.561, 0.345, 9.618], [8.241, 7.253, 9.731], [9.706, 1.882, 7.818], [1.514, 0.911, 10.696], [0.04, 7.447, 12.638], [9.633, 6.67, 10.231], [5.014, 4.557, 7.613], [5.351, 0.818, 11.045], [10.426, 5.354, 6.482], [1.465, 5.712, 6.031], [9.734, 3.641, 12.043], [2.186, 9.322, 9.217], [2.702, 5.34, 8.308], [9.86, 4.037, 10.448], [10.083, 3.88, 5.926], [10.441, 2.182, 12.285], [9.359, 0.531, 8.653], [7.016, 2.098, 5.803], [4.957, 0.007, 5.904], [5.346, 5.989, 5.354], [6.513, 0.741, 8.273], [1.21, 9.049, 7.936], [5.143, 7.518, 5.964], [9.977, 2.309, 6.272], [7.161, 6.104, 10.104], [10.406, 10.073, 12.366], [0.896, 2.948, 15.137], [9.336, 6.486, 5.987], [7.905, 10.429, 8.292], [3.956, 0.308, 10.422], [2.366, 6.455, 7.181], [0.948, 1.643, 5.937], [6.121, 10.157, 11.908], [6.232, 1.21, 9.769], [7.331, 5.355, 7.052], [0.196, 4.742, 12.836], [8.602, 1.874, 5.463], [4.01, 3.67, 10.007], [1.222, 7.476, 7.727], [6.362, 3.542, 5.403], [3.753, 7.246, 6.827], [2.174, 0.802, 6.617], [5.786, 6.16, 10.967], [5.979, 4.816, 6.333], [10.334, 9.829, 8.212], [5.356, 10.391, 7.502], [4.13, 4.898, 8.929], [1.809, 9.721, 6.589], [2.184, 6.206, 13.331], [4.382, 3.602, 11.624], [3.577, 0.885, 5.797], [9.437, 0.82, 10.237], [5.45, 4.836, 11.837], [9.81, 8.797, 13.181], [8.545, 7.534, 8.182], [7.578, 5.623, 22.997], [5.577, 1.568, 21.148], [2.326, 6.742, 23.294], [1.84, 3.074, 17.709], [6.705, 7.613, 15.541], [9.328, 1.49, 23.295], [0.292, 5.495, 18.427], [7.576, 8.149, 22.805], [7.657, 4.79, 19.238], [4.076, 4.158, 24.394], [4.068, 2.902, 22.811], [5.826, 8.115, 24.757], [2.326, 1.493, 23.295], [7.299, 7.466, 19.059], [5.828, 6.741, 23.289], [4.075, 9.408, 24.392], [2.329, 5.308, 24.824], [8.463, 9.663, 20.401], [7.314, 2.175, 19.378], [0.573, 8.148, 22.808], [5.803, 0.531, 19.346], [0.266, 4.119, 16.994], [4.155, 2.97, 20.654], [5.829, 5.307, 24.818], [0.574, 2.899, 22.813], [5.953, 6.95, 21.177], [3.827, 3.081, 17.343], [5.827, 1.491, 23.294], [9.327, 2.863, 24.766], [2.324, 8.115, 24.763], [5.826, 0.055, 24.82], [2.327, 0.057, 24.822], [4.076, 0.376, 23.002], [7.576, 2.899, 22.81], [5.853, 4.239, 20.974], [7.587, 3.528, 17.684], [7.873, 3.537, 20.85], [0.603, 5.913, 20.304], [0.711, 2.723, 20.7], [6.012, 2.721, 16.789], [4.031, 6.75, 15.697], [0.576, 9.404, 24.393], [7.577, 9.403, 24.391], [9.327, 0.054, 24.822], [1.859, 4.322, 20.481], [3.366, 1.345, 16.092], [4.338, 4.248, 18.944], [9.026, 0.845, 19.14], [5.768, 9.343, 20.439], [7.577, 0.374, 23.004], [2.187, 4.247, 14.332], [5.749, 5.676, 19.443], [9.326, 8.112, 24.76], [3.971, 8.107, 20.631], [0.529, 8.113, 19.348], [7.578, 4.157, 24.39], [4.22, 1.696, 18.948], [9.326, 5.306, 24.82], [2.326, 6.924, 21.133], [0.577, 4.156, 24.397], [2.445, 1.857, 21.211], [5.825, 2.866, 24.762], [0.616, 0.691, 19.672], [0.577, 0.372, 23.002], [0.579, 5.621, 23.004], [2.325, 2.866, 24.767], [9.328, 6.74, 23.291], [4.068, 8.151, 22.808], [9.258, 1.84, 21.076], [4.076, 5.625, 23.003], [8.765, 1.027, 15.279], [9.773, 4.359, 20.866], [1.231, 9.622, 18.835], [3.463, 9.319, 14.861], [10.213, 8.981, 14.749], [7.618, 8.112, 20.658], [5.703, 6.163, 15.736], [8.147, 8.776, 13.049], [1.146, 5.471, 15.733], [4.941, 9.864, 17.476], [9.073, 7.012, 21.079], [1.834, 7.568, 15.411], [7.94, 9.588, 16.155], [3.654, 4.065, 15.608], [4.359, 7.056, 19.081], [7.4, 0.067, 18.139], [1.888, 9.468, 17.145], [7.286, 2.708, 14.475], [0.492, 0.83, 15.728], [6.178, 5.398, 17.318], [2.8, 9.55, 19.764], [8.284, 3.568, 12.668], [8.753, 4.013, 16.175], [9.562, 2.608, 18.19], [9.994, 10.193, 17.684], [6.166, 5.008, 14.508], [4.421, 10.422, 15.87], [5.938, 0.323, 15.013]]}, "structure_after_r2SCAN": {"cell_angstrom": [10.5, 10.5, 30.0], "elements": "O O O O Si O O Si Si Si O O Si O O O O Si Si O O O O O Si Si O Si O O O O O Si Si Si O Si Si Si Si O O O O O O Si O O O O O O O O O O Si Si Si O O Si O O Si O O O Si O O O Hf O O Hf O O O Hf O O Hf O Hf Hf O O O O Hf Hf Hf O O O Hf Hf O O O O O O O Hf Hf Hf Hf O O Hf Hf O O O O Hf O O Hf Hf O Hf O Hf O O O Hf O O O O O O Hf O O O O O W O O W W O O O O Pr Pr O O O O Pr Pr O O O O O O O W O", "tags": "01001011111001110110111010011010100000000111001001101010000100000110111021211212122221222112111221122222221111111222111112112112121212122222121111111111111111111111111111", "positions_angstrom": [[6.782, 2.084, 7.416], [7.802, 8.606, 10.471], [2.41, 1.189, 8.213], [6.141, 0.869, 5.176], [0.9, 6.216, 12.174], [6.708, 7.78, 6.444], [5.941, 7.485, 11.916], [0.069, 0.92, 11.372], [10.478, 5.363, 9.711], [6.96, 8.772, 11.851], [3.076, 3.658, 12.518], [4.824, 8.987, 5.297], [7.979, 6.825, 6.863], [5.16, 2.173, 11.934], [4.614, 6.209, 9.784], [1.289, 5.844, 10.617], [10.348, 5.186, 8.098], [2.556, 0.344, 9.615], [8.211, 7.231, 9.721], [9.706, 1.882, 7.818], [1.51, 0.923, 10.678], [-0.005, 7.55, 12.457], [9.572, 6.601, 10.231], [5.014, 4.557, 7.613], [5.338, 0.825, 11.033], [10.426, 5.354, 6.482], [1.465, 5.712, 6.031], [9.711, 3.678, 11.966], [2.19, 9.32, 9.21], [2.702, 5.34, 8.308], [9.916, 3.993, 10.365], [10.083, 3.88, 5.926], [10.472, 2.254, 12.246], [9.359, 0.531, 8.653], [7.016, 2.098, 5.803], [4.957, 0.007, 5.904], [5.346, 5.989, 5.354], [6.513, 0.741, 8.273], [1.21, 9.049, 7.936], [5.143, 7.518, 5.964], [9.977, 2.309, 6.272], [7.105, 6.104, 10.05], [10.408, 10.172, 12.389], [0.734, 3.03, 14.904], [9.336, 6.486, 5.987], [7.905, 10.429, 8.292], [3.949, 0.311, 10.413], [2.366, 6.455, 7.181], [0.948, 1.643, 5.937], [6.103, 10.152, 11.865], [6.218, 1.223, 9.76], [7.331, 5.355, 7.052], [0.12, 4.852, 12.722], [8.602, 1.874, 5.463], [4.019, 3.638, 9.956], [1.222, 7.476, 7.727], [6.362, 3.542, 5.403], [3.753, 7.246, 6.827], [2.174, 0.802, 6.617], [5.756, 6.162, 10.948], [5.979, 4.816, 6.333], [10.334, 9.829, 8.212], [5.356, 10.391, 7.502], [4.13, 4.898, 8.929], [1.809, 9.721, 6.589], [2.123, 6.302, 13.212], [4.35, 3.599, 11.578], [3.577, 0.885, 5.797], [9.428, 0.835, 10.232], [5.421, 4.822, 11.779], [9.794, 8.85, 13.107], [8.545, 7.534, 8.182], [7.287, 5.667, 22.688], [5.319, 1.594, 20.843], [2.035, 6.786, 22.985], [1.607, 3.013, 17.429], [6.759, 7.584, 15.324], [9.037, 1.534, 22.986], [0.002, 5.514, 18.157], [7.285, 8.193, 22.496], [7.391, 4.842, 18.984], [3.785, 4.202, 24.085], [3.777, 2.946, 22.502], [5.535, 8.158, 24.448], [2.035, 1.537, 22.986], [7.025, 7.509, 18.758], [5.537, 6.784, 22.98], [3.784, 9.451, 24.083], [2.038, 5.352, 24.515], [8.161, 9.722, 20.085], [7.059, 2.216, 19.082], [0.282, 8.192, 22.499], [5.575, 0.554, 19.039], [0.053, 4.135, 16.731], [3.889, 2.98, 20.356], [5.538, 5.35, 24.508], [0.283, 2.943, 22.504], [5.665, 6.989, 20.867], [3.602, 3.104, 17.072], [5.536, 1.535, 22.985], [9.036, 2.907, 24.456], [2.033, 8.159, 24.454], [5.535, 0.099, 24.511], [2.036, 0.101, 24.512], [3.785, 0.42, 22.693], [7.285, 2.943, 22.501], [5.566, 4.276, 20.687], [7.36, 3.581, 17.43], [7.597, 3.58, 20.57], [0.312, 5.964, 20.018], [0.422, 2.785, 20.389], [5.832, 2.736, 16.511], [4.026, 6.86, 15.337], [0.285, 9.448, 24.084], [7.286, 9.447, 24.082], [9.036, 0.097, 24.513], [1.562, 4.38, 20.172], [3.245, 1.422, 15.721], [4.056, 4.276, 18.659], [8.777, 0.896, 18.852], [5.496, 9.373, 20.131], [7.286, 0.418, 22.694], [2.043, 4.33, 14.169], [5.468, 5.7, 19.157], [9.035, 8.156, 24.451], [3.695, 8.128, 20.327], [0.286, 8.138, 19.009], [7.287, 4.201, 24.081], [3.999, 1.714, 18.642], [9.034, 5.35, 24.51], [2.045, 6.98, 20.827], [0.286, 4.199, 24.088], [2.161, 1.916, 20.894], [5.534, 2.91, 24.453], [0.342, 0.695, 19.428], [0.286, 0.416, 22.693], [0.288, 5.665, 22.695], [2.034, 2.91, 24.458], [9.037, 6.784, 22.982], [3.777, 8.195, 22.499], [8.977, 1.882, 20.782], [3.784, 5.669, 22.694], [8.702, 1.034, 14.941], [9.482, 4.41, 20.598], [0.986, 9.67, 18.554], [3.349, 9.391, 14.566], [10.204, 8.958, 14.67], [7.321, 8.164, 20.356], [5.661, 6.193, 15.46], [8.134, 8.833, 13.008], [1.022, 5.527, 15.574], [4.696, 9.911, 17.196], [8.786, 7.073, 20.771], [1.816, 7.625, 15.318], [7.884, 9.62, 15.887], [3.52, 4.19, 15.42], [4.07, 7.075, 18.77], [7.181, 0.125, 17.812], [1.696, 9.554, 16.869], [7.169, 2.676, 14.269], [0.412, 0.859, 15.468], [5.968, 5.408, 17.067], [2.545, 9.591, 19.482], [8.235, 3.583, 12.487], [8.551, 3.995, 15.907], [9.35, 2.68, 17.978], [9.801, 10.277, 17.383], [6.117, 4.978, 14.292], [4.311, 10.49, 15.568], [5.89, 0.326, 14.777]]}, "notes_on_the_results": {"known_limit": "Where our DFT code holds a lanthanide's 4f shell in the core, it uses pslibrary's PAW files with an added f projector. That projector was set by agreement with VASP, so a repeat in VASP isn't wholly independent. "}, "run_times": ["melt and quench of 2 cells with the learned potential PET-MAD, 64 runs (170 atoms): 2,576 to 5,684 s each on 4 vCPUs (AMD EPYC, Intel Xeon).", "r²SCAN relaxation in our DFT code, 128 runs (170 atoms): 158 to 1,750 s each on 16 vCPUs (AMD EPYC, Intel Xeon).", "HSE06 single point in our DFT code, 4 runs (170 atoms): 580 to 999 s each on 16 vCPUs (AMD EPYC, Intel Xeon)."]}